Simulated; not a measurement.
{"property": "core-level binding energies and their shifts (XPS)", "surface": "amorphous Al₂O₃ with 7.2 OH per nm²", "species": "BuPO3H2 (butylphosphonic acid), adsorbed whole. 1 of its O is bonded to 1 Al of the surface. It donates 2 hydrogen bonds and accepts 1 hydrogen bond.", "structure_from": "r²SCAN+rVV10 in our DFT code relaxed it, after a search with a learned potential. It's the lowest structure found in which the adsorbate stays whole, and its reactions, which may lead lower, weren't searched for. In that functional it lies at -2.61 eV from the clean slab and the free adsorbate.", "series": ["Core levels after adsorption of butyl compounds, BuX, on amorphous Al₂O₃ with 7.2 OH per nm², changing the head group X", "Core levels after adsorption of BuPO3H2 on hydroxylated amorphous oxides, changing the oxide"], "slab": "The slab was cut from a glass that the learned potential PET-MAD-S 1.6 quenched from the melt, and that r²SCAN+rVV10 relaxed to zero stress. Its lower part is held, and carries three split water molecules. That potential placed the water, and annealed the slab, and r²SCAN+rVV10 then chose among several forms. The cell holds 2 copies of that patch, and the counts and areas in its description are for one. Here its cell has 72 Al, 125 O, 39 H, 4 C and P in all, on 2.22 nm², which makes 0.45 of the added species per nm². This is one patch of 1.1 nm² of one glass, whose sites differ from each other and from other patches'. The clean face is metastable, as a rearranged form of a slab of 111 atoms lies about 1.0 eV lower in r²SCAN+rVV10.", "definition": "A binding energy is the energy that takes one electron out of that atom's core shell, with the other electrons relaxed and the nuclei held, as in the main line of an X-ray photoelectron spectrum (XPS). It counts from the clean face's vacuum level, with the substrate's own lines held where they are on the clean face, as spectra are aligned in practice. A measured spectrum counts from the sample's Fermi level, and so lies several eV lower, so it's the distances between the lines here, the substrate's included, that compare with one. A shift is this line less the other, so that a positive one is a higher binding energy. Its initial-state part is the change in the depth of the shell's Kohn–Sham level without a hole, and its final-state part is the rest, which is negative where the hole is better screened. Satellites, multiplets and vibrations are left out.", "method": "Plane-wave PAW DFT in VASP 6.6.1, in r²SCAN, HSE06 and PBEsol, all on that one structure, with a cutoff of 450 eV, real-space projectors, Gaussian smearing of 0.05 eV, the Γ point, and the Coulomb kernel cut off across the vacuum. The PAW files are Al_GW, O, H, C and P_GW. Each energy is the difference of two self-consistent total energies, with and without the hole (ΔSCF). The hole is spherical and has no spin, and the rest of the core is frozen. The runs have no spin. The electron leaves the slab. Our own classical correction turns the thin slab, with a hole in every cell, into a thick solid with one hole. It treats the hole as a charge in a layered dielectric (after Komsa and Pasquarello, Phys. Rev. Lett. 110, 095505, 2013), whose permittivity is the slab's own answer to a field in r²SCAN. With a hole the bands' fillings are held, with few or no empty bands, so VASP's warnings of too few bands and of their order are expected. The energy is minimised until a step gains under 3 meV, or for at most 16 steps (twice, if those still gain over 30), in PBEsol from the ground state's orbitals, and then in each other functional from the last one's. That aims at the state which grows out of the ground state, though where the hole pulls an empty level down, electrons can drift into it. Charges are Bader's, from critic2, and count the hole's own. They're only a rough guide to a shift, since a hole makes its atom's basin swell, and the border between two atoms of one element moves easily. So a species' gain of Bader electrons overstates what the hole draws from the slab, most of all where its atom is bonded to the surface. A bond here is a distance within about 0.4 Å of the sum of two covalent radii.", "scale": "The calculation gives only differences, so each functional is made to match one measured line of each element, which no shift depends on: P 2p3/2 at 137.04 eV in PH3 gas (our estimate from the 136.87 eV of Perry et al., 1974, on a later calibration); O 1s at 539.9 eV in H2O gas (as given by Ozaki et al., 2016); C 1s at 290.84 eV in CH4 gas (as given by Wang and Chong, 2025); Al 2p3/2 at 72.7 eV from the Fermi level in aluminium (as given by Preobrajenski et al., 2021), with HSE06 made to match r²SCAN on AlCl3 gas instead. ", "known_errors": "Our lab check was on OH, water and small molecules on oxides, half of them on TiO₂. r²SCAN missed 14 measured shifts between two lines of one element in one sample by 0.30 eV on average, or 11% of their mean size (HSE06 by 0.31 eV and PBEsol by 0.29 eV), and by 1.1 at most, and had the right sign in 14 of the 14 of 0.2 eV or more. It missed 4 distances between lines of unlike elements by 0.34 eV on average, or 0.16% (HSE06 by 0.26 eV and PBEsol by 0.53 eV), and by 0.5 at most. That met our own marks. It had no case like this one, with such a species on this sort of substrate, so these values' errors may be larger. The scale of Al is set in a metallic crystal, and carries over to other materials less well. On such scales r²SCAN's binding energies of gases were off from measurements by -0.1 to +0.1 eV for Sn, -1.2 to -0.3 eV for Ti, -1.1 to -0.3 eV for Cr, +0.3 to +0.4 eV for Fe and +0.2 to +0.9 eV for Co (at most 0.3%), and no other element was tested. A distance between such a line and another element's has that error too, and shifts between like compounds should be surer. On the molecules by which we chose the PAW files, r²SCAN's shifts differed on average from those of all-electron PySCF, whose whole core relaxes, by 0.25 eV for P (7%; 6 molecules; 0.10 eV in the final-state part alone), 0.03 eV for O (2%; 8 molecules; 0.05 eV in the final-state part alone), 0.05 eV for C (1%; 10 molecules; 0.03 eV in the final-state part alone) and 0.15 eV for Al (6%; 6 molecules; 0.09 eV in the final-state part alone). In tests on a few insulators and semiconductors, a line moved by 0.03 eV on average and 0.16 at most with the holes twice as far apart, at the same coverage (21 holes, in PBEsol); by 0.03 eV on average and 0.10 at most with a thicker slab (9 holes, in PBEsol); by 0.01 eV on average and 0.08 at most with a finer k-mesh (15 holes, in PBEsol); by 0.03 eV on average and 0.13 at most with a cutoff of 600 eV and exact projectors (9 holes, in r²SCAN). Between our thin slabs of one compound, the distance of the substrate's own lines from each other varies by up to about 0.4 eV (0.7 in SrTiO₃). No shift of a surface species from a free molecule was checked against measurements, and such a one also has the error of the face's vacuum level. The lines are for this coverage, and include the field of the species in the other cells. In three PBEsol tests outside metals, a quarter of the coverage moved a line by 0.14 to 0.37 eV, or 14 to 27% of the species' change to the vacuum level. A line also depends on its structure: bonds 0.02 Å shorter moved one molecule's Hf 4f by 0.22 eV.", "substrate": {"about": "Its own lines are of a hole on one atom near the clean slab's middle, which is only 5 Å under its outermost atoms, moved by their initial-state shifts to the mean of that element's atoms there.", "binding_energy_eV": {"Al 2p3/2": {"r²SCAN": 79.2, "HSE06": 79.16, "PBEsol": 78.93}, "O 1s": {"r²SCAN": 536.03, "HSE06": 535.99, "PBEsol": 536.04}}, "standard_deviation_of_those_atoms'_levels_in_r²SCAN_eV": {"Al": 0.38, "O": 0.44}, "electronic_permittivity_in_the_slab's_middle_in_r²SCAN": 2.8, "change_of_the_vacuum_level_from_the_clean_face's_in_r²SCAN_eV": -0.26}, "lines": [{"line": "P 2p3/2", "atom": "P1", "which_is": "P in BuPO3H2, bonded to 3 O and C", "atoms_like_it_with_itself": 1, "bond_lengths_ang": {"O": [1.51, 1.53, 1.59], "C": [1.78]}, "height_over_the_clean_face's_outermost_heavy_atom_ang": 0.8, "binding_energy_eV": {"r²SCAN": 139.19, "HSE06": 139.31, "PBEsol": 138.89}, "shifts": [{"from": "free BuPO3H2's P bonded to 3 O and C", "eV": {"r²SCAN": -0.06, "HSE06": -0.06, "PBEsol": -0.14}, "initial-state_part_in_r²SCAN_eV": 0.87, "final-state_part_in_r²SCAN_eV": -0.93}], "in_r²SCAN": {"bader_charge_without_and_with_the_hole_e": [3.5, 2.81], "species'_gain_of_bader_electrons_with_the_hole": 0.14, "correction_for_the_hole's_images_already_included_eV": 1.87}}, {"line": "O 1s", "atom": "O2", "which_is": "O in BuPO3H2, bonded to P, and to Al of the surface", "atoms_like_it_with_itself": 1, "bond_lengths_ang": {"P": [1.51], "surface Al": [1.85]}, "height_over_the_clean_face's_outermost_heavy_atom_ang": 0.0, "binding_energy_eV": {"r²SCAN": 537.33, "HSE06": 537.32, "PBEsol": 537.33}, "shifts": [{"from": "the substrate's own line", "eV": {"r²SCAN": 1.3, "HSE06": 1.33, "PBEsol": 1.29}, "initial-state_part_in_r²SCAN_eV": 0.79, "final-state_part_in_r²SCAN_eV": 0.51}, {"from": "free BuPO3H2's O bonded to P", "eV": {"r²SCAN": 0.62, "HSE06": 0.61, "PBEsol": 0.51}, "initial-state_part_in_r²SCAN_eV": 1.46, "final-state_part_in_r²SCAN_eV": -0.84}], "in_r²SCAN": {"bader_charge_without_and_with_the_hole_e": [-1.56, -0.88], "species'_gain_of_bader_electrons_with_the_hole": 0.14, "correction_for_the_hole's_images_already_included_eV": 1.82}}, {"line": "C 1s", "atom": "C3", "which_is": "C in BuPO3H2, bonded to 2 H, C and P", "atoms_like_it_with_itself": 1, "bond_lengths_ang": {"H": [1.09, 1.09], "C": [1.54], "P": [1.78]}, "height_over_the_clean_face's_outermost_heavy_atom_ang": 2.2, "binding_energy_eV": {"r²SCAN": 290.69, "HSE06": 290.77, "PBEsol": 290.71}, "shifts": [{"from": "free BuPO3H2's C bonded to 2 H, C and P", "eV": {"r²SCAN": -0.16, "HSE06": -0.14, "PBEsol": -0.2}, "initial-state_part_in_r²SCAN_eV": 0.52, "final-state_part_in_r²SCAN_eV": -0.68}], "in_r²SCAN": {"bader_charge_without_and_with_the_hole_e": [-0.63, -1.37], "species'_gain_of_bader_electrons_with_the_hole": 0.1, "correction_for_the_hole's_images_already_included_eV": 1.96}}, {"line": "O 1s", "atom": "O4", "which_is": "O in BuPO3H2, bonded to H and P", "atoms_like_it_with_itself": 1, "bond_lengths_ang": {"H": [1.08], "P": [1.53]}, "hydrogen_bonds": ["donated to O, 1.42 Å from the H"], "height_over_the_clean_face's_outermost_heavy_atom_ang": 1.4, "binding_energy_eV": {"r²SCAN": 538.0, "HSE06": 537.99, "PBEsol": 537.95}, "shifts": [{"from": "the substrate's own line", "eV": {"r²SCAN": 1.97, "HSE06": 2.0, "PBEsol": 1.91}, "initial-state_part_in_r²SCAN_eV": 1.26, "final-state_part_in_r²SCAN_eV": 0.71}, {"from": "free BuPO3H2's O bonded to H and P", "eV": {"r²SCAN": -1.49, "HSE06": -1.48, "PBEsol": -1.5}, "initial-state_part_in_r²SCAN_eV": -0.26, "final-state_part_in_r²SCAN_eV": -1.23}], "in_r²SCAN": {"bader_charge_without_and_with_the_hole_e": [-1.48, -0.83], "species'_gain_of_bader_electrons_with_the_hole": 0.15, "correction_for_the_hole's_images_already_included_eV": 1.88}}, {"line": "O 1s", "atom": "O5", "which_is": "O in BuPO3H2, bonded to H and P", "atoms_like_it_with_itself": 1, "bond_lengths_ang": {"H": [1.0], "P": [1.59]}, "hydrogen_bonds": ["accepted from O, 1.81 Å from the H", "donated to O, 1.69 Å from the H"], "height_over_the_clean_face's_outermost_heavy_atom_ang": -0.1, "binding_energy_eV": {"r²SCAN": 538.42, "HSE06": 538.42, "PBEsol": 538.34}, "shifts": [{"from": "the substrate's own line", "eV": {"r²SCAN": 2.39, "HSE06": 2.43, "PBEsol": 2.3}, "initial-state_part_in_r²SCAN_eV": 1.77, "final-state_part_in_r²SCAN_eV": 0.62}, {"from": "free BuPO3H2's O bonded to H and P", "eV": {"r²SCAN": -1.06, "HSE06": -1.04, "PBEsol": -1.09}, "initial-state_part_in_r²SCAN_eV": 0.27, "final-state_part_in_r²SCAN_eV": -1.33}], "in_r²SCAN": {"bader_charge_without_and_with_the_hole_e": [-1.48, -0.88], "species'_gain_of_bader_electrons_with_the_hole": 0.16, "correction_for_the_hole's_images_already_included_eV": 1.81}}, {"line": "C 1s", "atom": "C6", "which_is": "C in BuPO3H2, bonded to 3 H and C", "atoms_like_it_with_itself": 1, "bond_lengths_ang": {"H": [1.09, 1.09, 1.09], "C": [1.52]}, "height_over_the_clean_face's_outermost_heavy_atom_ang": 0.8, "binding_energy_eV": {"r²SCAN": 289.85, "HSE06": 289.88, "PBEsol": 289.81}, "shifts": [{"from": "free BuPO3H2's C bonded to 3 H and C", "eV": {"r²SCAN": -0.78, "HSE06": -0.76, "PBEsol": -0.84}, "initial-state_part_in_r²SCAN_eV": 0.15, "final-state_part_in_r²SCAN_eV": -0.93}], "in_r²SCAN": {"bader_charge_without_and_with_the_hole_e": [-0.03, -1.09], "species'_gain_of_bader_electrons_with_the_hole": 0.08, "correction_for_the_hole's_images_already_included_eV": 1.88}}, {"line": "C 1s", "atom": "C7", "which_is": "C in BuPO3H2, bonded to 2 H and 2 C", "atoms_like_it_with_itself": 1, "bond_lengths_ang": {"H": [1.09, 1.09], "C": [1.52, 1.53]}, "height_over_the_clean_face's_outermost_heavy_atom_ang": 0.9, "binding_energy_eV": {"r²SCAN": 290.03, "HSE06": 290.07, "PBEsol": 290.02}, "shifts": [{"from": "free BuPO3H2's C bonded to 2 H and 2 C (the one at 290.71 eV in r²SCAN, 1.52 and 1.52 Å from its heavy neighbours)", "eV": {"r²SCAN": -0.68, "HSE06": -0.68, "PBEsol": -0.75}, "initial-state_part_in_r²SCAN_eV": 0.14, "final-state_part_in_r²SCAN_eV": -0.82}], "in_r²SCAN": {"bader_charge_without_and_with_the_hole_e": [0.03, -1.08], "species'_gain_of_bader_electrons_with_the_hole": 0.08, "correction_for_the_hole's_images_already_included_eV": 1.88}}, {"line": "C 1s", "atom": "C8", "which_is": "C in BuPO3H2, bonded to 2 H and 2 C", "atoms_like_it_with_itself": 1, "bond_lengths_ang": {"H": [1.09, 1.1], "C": [1.53, 1.54]}, "height_over_the_clean_face's_outermost_heavy_atom_ang": 1.8, "binding_energy_eV": {"r²SCAN": 290.55, "HSE06": 290.61, "PBEsol": 290.56}, "shifts": [{"from": "free BuPO3H2's C bonded to 2 H and 2 C (the one at 290.77 eV in r²SCAN, 1.52 and 1.53 Å from its heavy neighbours)", "eV": {"r²SCAN": -0.22, "HSE06": -0.21, "PBEsol": -0.27}, "initial-state_part_in_r²SCAN_eV": 0.49, "final-state_part_in_r²SCAN_eV": -0.71}], "in_r²SCAN": {"bader_charge_without_and_with_the_hole_e": [0.11, -1.03], "species'_gain_of_bader_electrons_with_the_hole": 0.09, "correction_for_the_hole's_images_already_included_eV": 1.95}}, {"line": "Al 2p3/2", "atom": "Al9", "which_is": "surface Al bonded to 4 O, and to O of the species", "atoms_like_it_with_itself": 1, "bond_lengths_ang": {"O": [1.83, 1.85, 1.93, 1.99], "species O": [1.85]}, "height_over_the_clean_face's_outermost_heavy_atom_ang": -1.8, "binding_energy_eV": {"r²SCAN": 79.84, "HSE06": 79.81, "PBEsol": 79.56}, "shifts": [{"from": "the substrate's own line", "eV": {"r²SCAN": 0.64, "HSE06": 0.65, "PBEsol": 0.63}, "initial-state_part_in_r²SCAN_eV": 0.49, "final-state_part_in_r²SCAN_eV": 0.15}], "in_r²SCAN": {"bader_charge_without_and_with_the_hole_e": [2.53, 2.98], "correction_for_the_hole's_images_already_included_eV": 1.67}}], "agreement_of_the_functionals": {"shifts_whose_sign_they_agree_on": 11, "shifts_whose_sign_they_disagree_on": 0, "other_shifts_within_0.1_eV_of_zero_in_one_or_more": 1, "their_mean_span": "0.07 eV, or 7% of the shifts' mean size"}, "clean_face's_top_atoms'_binding_energies_in_r²SCAN_eV": ["O bonded to H and 2 Al, 1.3 Å deep: 537.32", "O bonded to H and 2 Al, 2.4 Å deep: 537.54", "Al bonded to 5 O, 1.4 Å deep: 79.40", "Al bonded to 5 O, 3.2 Å deep: 79.84", "O bonded to H and Al, 0.0 Å deep: 536.31", "O bonded to H and Al, 0.5 Å deep: 537.19", "O bonded to H and 3 Al, 2.9 Å deep: 537.35", "Al bonded to 6 O, 2.8 Å deep: 79.67", "O bonded to 3 Al, 2.8 Å deep: 535.97", "O bonded to 3 Al, 2.8 Å deep: 536.76", "Al bonded to 4 O, 3.0 Å deep: 79.31", "O bonded to 2 Al, 2.5 Å deep: 535.84"], "structure": {"about": "In Å, with z along the outward normal. The atoms with lines are numbered, and the rest of the species and the slab's nearest atoms follow.", "cell_ang": [[14.947, 0.0, 0.0], [-0.473, 14.837, 0.0], [0.0, 0.0, 25.0]], "atoms": ["P1 0.00 0.00 0.00", "O2 0.65 -1.07 -0.85", "C3 1.06 0.46 1.36", "O4 -1.36 -0.35 0.62", "O5 -0.18 1.30 -0.90", "C6 4.07 2.55 -0.02", "C7 2.65 2.02 0.03", "C8 2.50 0.82 0.98", "Al9 0.29 -1.56 -2.60", "H 4.37 2.99 0.94", "H 4.79 1.76 -0.26", "H 4.18 3.32 -0.79", "H 2.34 1.74 -0.98", "H 1.96 2.82 0.34", "H 2.99 -0.06 0.54", "H 3.04 1.04 1.91", "H 1.05 -0.38 2.06", "H 0.57 1.29 1.86", "H -2.22 -0.68 0.05", "H 0.23 1.13 -1.79", "O -3.37 -1.05 -0.68", "O 0.68 0.30 -3.19", "H -1.90 1.62 -1.38", "O -1.51 -1.24 -2.73", "O 0.15 -3.36 -2.17", "O 2.09 -1.80 -3.25", "H -3.48 -2.00 -0.57", "H 4.77 -0.31 -0.92", "H 3.70 5.43 -0.50", "O -0.21 -2.52 -4.61", "H 0.93 -3.77 -1.73", "O 5.59 -0.33 -1.41", "Al -3.05 -0.45 -2.33", "H 6.73 1.42 -1.97", "O -0.67 2.81 -3.64", "Al -0.31 1.15 -4.40", "O -2.70 1.31 -1.83", "Al 2.31 -0.15 -3.79", "O 2.33 3.28 -3.33", "O 3.77 0.70 -3.24", "Al -2.01 -2.08 -4.31", "O 5.07 3.56 -3.57", "Al -0.40 -4.20 -3.70", "O 3.47 6.30 -0.82"]}, "run_times": ["the ground state of a slab in VASP, in PBEsol and then r²SCAN and then HSE06, with its answer to a field (241 atoms): 7,005 s on 16 vCPUs (AMD EPYC).", "a core hole of a slab in VASP, in PBEsol and then r²SCAN and then HSE06, 9 runs (241 atoms): 2,327 to 5,934 s each on 16 vCPUs (AMD EPYC, Intel Xeon)."]}